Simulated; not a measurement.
{"formula": "Sr3AuZn3", "space_group": "C2/m", "property": "plasma frequency and Fermi velocity", "method": {"name": "r²SCAN", "program": "The DFT code and BoltzTraP2 26.3.1", "known_error": "In our tests on 28 metals, its plasma frequencies missed the measured ones by 13% in the median and were mostly too high, most of all in the magnets Fe and FeSn, at 1.7 and 2.6 times the measured."}, "notes": ["BoltzTraP2 interpolated the bands from 2881 irreducible k-points. The sums over the Fermi surface are at 300 K, without spin–orbit coupling. The plasma frequency is Drude's, unscreened. All electrons are taken to have one mean free path λ, which isn't calculated. Correlations that make electrons heavier are left out."], "structure": {"cell": {"a": 11.672, "b": 4.51, "c": 16.116, "beta": 109.71}, "sites": [["Sr", "4i", 0.0418, 0, 0.2703], ["Sr", "4i", 0.1777, 0, 0.5758], ["Sr", "4i", 0.3177, 0, 0.9002], ["Au", "4i", 0.3991, 0, 0.1247], ["Zn", "4i", 0.0527, 0, 0.9424], ["Zn", "4i", 0.3381, 0, 0.2701], ["Zn", "4i", 0.4792, 0, 0.5771]], "relaxed_in": "r²SCAN", "starting_structure": "a calculated one from the Alexandria database"}, "values": {"plasma_frequency_eV": 3.0, "rms_fermi_velocity_1e5_m_per_s": 3.76, "resistivity_times_mean_free_path_1e-16_ohm_m2": 23.2, "lowest_plasma_frequency_eV": 1.95, "highest_plasma_frequency_eV": 3.55, "resistivity_times_mean_free_path_along_best_axis_1e-16_ohm_m2": 16.4, "resistivity_times_mean_free_path_along_worst_axis_1e-16_ohm_m2": 50.3}, "ground_state": {"method": "r²SCAN", "program": "dft", "energy_above_hull_meV_per_atom": 30, "magnetic_order": "none"}, "notes_on_the_results": {"notes": ["The plasma frequency is 3.55 eV along b, 3.27 at 6° from the normal to the ab plane and 1.95 at 6° from a, with a root mean square of 3.00. On their own k-mesh, these sums have 0.70 states per eV and atom at the Fermi level.", "The resistivity times λ is 16.4 × 10⁻¹⁶ Ω m² along b, 20.5 at 6° from the normal to the ab plane and 50.3 at 6° from a, with a harmonic mean of 23.2."]}, "run_times": {"this_property": ["r²SCAN single point with band energies, 10 runs (14 atoms, 120 k-points): from 18 s (bands at 64 k-points) to 1.8 min (bands at 1,440 k-points) on 16 vCPUs (AMD EPYC), summing to 9.8 min.", "BoltzTraP2, band interpolation and Boltzmann transport, 5 runs (14 atoms, 9 bands): from 3 s (64 irreducible k-points) to 43 s (2,881 irreducible k-points) on 4 vCPUs (AMD EPYC), summing to 61 s.", "Together these used 2.7 vCPU-hours."]}}